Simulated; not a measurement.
{"formula": "CaMnTi8(PO4)12", "space_group": "R-3", "property": "band gap", "method": {"name": "HSE06, without phonons or spin–orbit coupling", "program": "dft", "known_error": "In our tests on 44 magnetic insulators of 3d metals, HSE06 missed the measured gap, mostly an edge of absorption, by 0.7 eV on average, and was usually too wide."}, "notes": ["Whether the gap is direct is left open, since the calculated cell is nearly 2 copies of a smaller one, whose bands it folds together.", "Excitations within a partly filled d shell can absorb light far below this gap.", "The remaining notes are on the crystal's structure and ground state.", "r²SCAN+U can choose the wrong magnetic order, or give one to a crystal that really has none."], "caution": "The crystal's structure or ground state is in some doubt; see the notes after the results.", "values": {"band_gap_eV": 4.14, "gap_type": null, "least_direct_gap_eV": null, "sizes_of_the_largest_moments_within_atomic_spheres_μB": {"Mn": 4.37}}, "structure": {"cell": {"a": 8.506, "c": 42.999}, "sites": [["Ca", "3a", 0, 0, 0], ["Mn", "3b", 0, 0, 0.5], ["Ti", "6c", 0, 0, 0.075], ["Ti", "6c", 0, 0, 0.1826], ["Ti", "6c", 0, 0, 0.3205], ["Ti", "6c", 0, 0, 0.4276], ["P", "18f", 0.0037, 0.2871, 0.6253], ["P", "18f", 0.008, 0.2907, 0.1273], ["O", "18f", 0.0168, 0.1948, 0.0976], ["O", "18f", 0.0078, 0.8154, 0.405], ["O", "18f", -0.0037, 0.8186, 0.0438], ["O", "18f", 0.0153, 0.836, 0.5394], ["O", "18f", 0.0277, 0.1996, 0.1561], ["O", "18f", 0.0592, 0.2099, 0.6524], ["O", "18f", 0.0397, 0.2037, 0.7928], ["O", "18f", 0.0605, 0.213, 0.2966]], "relaxed_in": "r²SCAN+U (U = 1.7 eV on Mn and 1.4 eV on Ti)", "starting_structure": "a calculated one from the Materials Project"}, "ground_state": {"method": "r²SCAN+U", "program": "dft", "energy_above_hull_meV_per_atom": 0, "band_gap_eV": 3.04, "magnetic_order": "ferromagnetic", "kind_of_order_is_decided_in_this_method": false}, "notes_on_the_results": {"notes": ["The remaining notes are on the crystal's structure and ground state.", "The magnetic order is undecided, since the lowest states are too close to rank with confidence. The spins lie 8.5 Å or more apart and hardly couple, so they would be paramagnetic at all but the lowest temperatures."]}, "run_times": {"this_property": ["HSE06 single point with band energies (70 atoms, 4 k-points, bands at 3 k-points, spin-polarised): 91 s on 32 vCPUs (Intel Xeon)."]}}